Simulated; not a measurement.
{"material": "amorphous Ge₄₇Te₅₃", "nominal_atomic_percent": {"Ge": 47.0, "Te": 53.0}, "how_its_cells_were_made": "A learned potential (a NEP) cooled 6 melts of about 100 atoms (starting temperature 1200 K) at 0.7 to 2.1 K/ps, under 0.3 GPa, and another, PET-MAD, annealed them. VASP, in r²SCAN+rVV10 without spin, then relaxed each glass's atoms and volume at 0 K. The melts were cooled under a load, which was chosen to bring six trial glasses near their measured densities. So fast a quench leaves more disorder than a real glass has, and the composition may really crystallise or unmix.", "cell": "Number 5 of 6. One cell's values scatter about the glass's.", "atoms_in_the_cell": {"Ge": 47, "Te": 53}, "structure": {"method": "A learned potential's quench, last relaxed in r²SCAN+rVV10 by our DFT code.", "cubic_cell_side_angstrom": 14.521, "positions_angstrom": {"Ge": [[9.62, 5.34, 0.74], [8.92, 0.24, 3.54], [11.84, 1.18, 10.76], [11.78, 13.24, 1.44], [13.99, 11.21, 8.05], [5.57, 4.2, 2.2], [4.08, 12.05, 0.91], [9.32, 8.3, 4.66], [6.48, 0.52, 9.4], [11.68, 2.99, 7.17], [10.67, 6.47, 10.24], [9.27, 8.61, 10.57], [14.4, 5.43, 0.09], [6.13, 13.69, 12.74], [2.79, 8.13, 4.64], [12.59, 0.22, 4.15], [9.46, 10.34, 3.08], [0.58, 12.97, 13.45], [4.84, 14.09, 6.21], [1.61, 6.63, 9.86], [5.72, 6.74, 1.65], [3.46, 3.77, 9.19], [2.32, 5.59, 0.67], [8.56, 2.51, 11.85], [13.81, 9.55, 4.33], [8.63, 12.58, 6.67], [5.02, 4.08, 5.82], [14.48, 7.68, 11.57], [7.7, 11.67, 1.89], [6.22, 0.66, 2.98], [0.73, 3.44, 7.16], [2.43, 12.8, 5.13], [2.43, 11.83, 2.78], [9.49, 9.8, 8.31], [6.59, 5.98, 9.36], [9.13, 3.32, 7.23], [0.9, 1.01, 6.53], [3.06, 12.46, 9.56], [12.59, 10.96, 11.34], [3.75, 13.4, 11.83], [13.94, 3.95, 3.24], [6.64, 6.32, 12.81], [1.56, 9.87, 7.7], [11.79, 8.04, 14.26], [2.1, 1.55, 0.78], [9.25, 12.91, 11.04], [7.03, 7.37, 5.32]], "Te": [[6.16, 10.72, 14.49], [13.25, 4.78, 6.1], [13.18, 6.95, 1.84], [2.8, 11.28, 13.19], [9.02, 13.7, 0.88], [3.82, 7.65, 0.02], [10.13, 6.0, 3.57], [14.02, 2.9, 0.49], [10.49, 12.29, 8.62], [9.37, 1.54, 9.48], [9.05, 5.12, 12.1], [1.98, 5.31, 3.26], [7.23, 10.42, 7.04], [9.96, 10.48, 12.28], [5.96, 1.85, 11.88], [3.53, 10.54, 6.05], [5.95, 3.4, 8.21], [11.15, 8.84, 6.46], [13.89, 9.68, 13.42], [5.41, 7.51, 7.41], [7.42, 4.87, 4.43], [5.61, 8.66, 3.46], [0.44, 7.95, 6.31], [10.8, 2.15, 3.53], [1.86, 0.67, 12.62], [3.76, 5.56, 11.09], [9.12, 5.96, 8.02], [10.31, 12.4, 4.64], [1.47, 9.39, 2.59], [3.78, 3.6, 14.4], [4.21, 1.72, 4.73], [12.73, 0.57, 7.04], [14.34, 12.07, 5.37], [0.45, 13.03, 9.75], [7.99, 7.49, 0.43], [6.13, 12.53, 3.81], [10.75, 1.79, 13.24], [3.8, 0.37, 8.59], [2.67, 5.21, 6.92], [7.75, 3.4, 0.87], [0.54, 13.23, 1.54], [4.69, 0.08, 0.75], [12.94, 8.72, 9.69], [0.49, 1.53, 3.91], [6.72, 8.44, 11.1], [11.68, 10.48, 1.67], [12.35, 3.67, 9.74], [3.02, 8.88, 9.61], [12.48, 13.68, 13.28], [7.55, 0.41, 6.53], [6.74, 12.39, 10.26], [0.6, 3.2, 9.84], [12.81, 5.85, 12.58]]}}, "density": {"method": "The volume that VASP's r²SCAN+rVV10 gave after the learned potential's quench.", "known_error": "It was about 4% under the measured density in 32 chalcogenide glasses and films.", "g_per_cm3": 5.52}, "thermal_conductivity": {"method": "Calculated by the harmonic theory of Allen and Feldman, in r²SCAN+rVV10 without spin, by our plane-wave PAW DFT code. That relaxed the cell's atoms again at its volume, to 0.003 eV/Å, and found its force constants by perturbation theory, at 300 eV and Γ. They were interpolated to 4×4×4 wavevectors. The long-ranged forces of the Born charges are left out in this cell, where the filled and empty levels at that k-point, which may be a defect's, lie within 0.5 eV, and the levels there are smeared by 0.05 eV. A mode's diffusivity sums its couplings to the others by the heat flux, and we gave that sum's delta function a Gaussian's standard deviation of 0.32 meV, which is four spacings of the lower half of the modes. The modes have Bose–Einstein statistics, and the structure is frozen at every temperature. Anharmonicity, the long free paths of sound waves, any electrons' heat and a film's interfaces are left out.", "known_error": "It usually reads low, and it failed its check on changes. For about 35 chalcogenide glasses and films at room temperature, it gave a median of about 0.75 of the measured value, and 0.6 to 1.15 for eight in ten. Most bulk selenides read about 0.7, as did Ge₂Sb₂Te₅, the best-measured film, while one laboratory's films and two Te-rich glasses mostly read high. It followed the changes among bulk Ge–Ga–Se glasses, but among like tellurides it did worse than assuming none. Other temperatures are unchecked, and many such glasses soften or crystallise below 600 K.", "at_300_k_w_per_m_k": 0.16, "along_x_y_and_z_at_300_k_w_per_m_k": [0.167, 0.144, 0.168], "by_temperature_w_per_m_k": {"100 K": 0.148, "150 K": 0.155, "200 K": 0.158, "250 K": 0.159, "300 K": 0.16, "400 K": 0.161, "500 K": 0.161, "600 K": 0.161}}, "notes_on_the_results": {"remarks": ["3 of the 6 melts showed Bragg peaks at first, and ended amorphous only when cooled again, faster."]}, "run_times": ["r²SCAN+rVV10 relaxation, perturbation theory and Allen–Feldman sums in our DFT code (100 atoms): 1,359 s on 16 vCPUs (AMD EPYC)."]}